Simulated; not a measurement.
{"material": "amorphous In₅₈Ga₁₉Sn₁₆Ge₇ oxide", "family": "amorphous oxide semiconductors", "design": {"base": "In", "second": "Ge", "second_percent": 7, "third": "Ga", "third_percent": 19, "fourth": "Sn", "fourth_percent": 16}, "nominal_atomic_percent": {"Ga": 7.27, "Ge": 2.68, "In": 22.18, "O": 61.76, "Sn": 6.12}, "method": "One cell of this glass, which learned potentials quenched from the melt and DFT then relaxed. One cell's values scatter about the glass's. Springs kept the hot anions from pairing. So fast a quench leaves more disorder than a real glass has, and the composition may really crystallise or unmix. VASP then calculated the cells in r²SCAN+rVV10 at one k-point, without spin. A cell counts as relaxed if no force is over 0.15 eV/Å. A learned potential proposes how the ions follow a strain or a field, and directions in which it slides are pinned. That can leave one cell's modulus a fifth too high. The moduli are Voigt's averages, an upper bound. Neighbours are counted within 1.32 times the cation's usual distance to its three nearest anions, and their means are over the cations. The mean bond length averages each kind of bond's median. The formation energy is from the elements' crystals and molecules, whose runs had their own cutoff and k-meshes, with no correction. The electrons' responses are plain r²SCAN's. ε∞ is from our DFT code, by perturbation theory on a 3×3×3 mesh, with the cells as VASP had relaxed them. The ions' part of κ is VASP's, with Born charges from a finite field at one k-point. The spectrum is VASP's, of independent electrons on a 3×3×3 mesh, with the empty bands raised by HSE06's shift. Tauc's line is fitted where α is 30,000 to 200,000 per cm, and no gap is given where it ends well below the cells' lowest transitions. The index is at 633 nm, from our DFT code's ε∞, with that spectrum's dispersion.", "check_against_measurements": {"summary": "Against measurements on dense films and bulk glasses of oxides and oxynitrides, this method's mean error, and its root-mean-square error in a change, were: density 1% low and 5% (45 cases); Young's modulus 18% low and 21% (29 cases); index 1% high and 3% (34 cases); dielectric constant κ 3% low and 37% (76 cases); Tauc gap 13% low and 23% (31 cases, and 1 with no value). Over amorphous materials of all sorts, they were 1% high and 2% for 50 bond lengths, and 1% high and 13% for 53 coordination numbers. No formation energy or thermal conductivity was compared. Those cases had ε∞ from VASP's finite field at one k-point, so the index and κ with our DFT code's ε∞ haven't been compared with measurements.", "properties": {"density": {"bar": "met", "least_change_taken_as_resolved": "12%"}, "Young's modulus": {"bar": "missed, with an error in a change of 21% (23% among films), against a bar of 11% and 64% for predicting no change", "least_change_taken_as_resolved": "26%"}, "refractive index": {"bar": "missed, with an error in a change of 4.1% among films, against a bar of 3.5% and 19% for predicting no change", "least_change_taken_as_resolved": "7%"}, "dielectric constant κ": {"bar": "missed, with an error in a change of 37% (45% among films), against a bar of 15% and 90% for predicting no change", "least_change_taken_as_resolved": "57%"}, "mean bond length": {"bar": "missed, with an error in a change of 2.7% among films, against a bar of 2% and 22% for predicting no change", "least_change_taken_as_resolved": "4%"}, "mean coordination number": {"bar": "missed, with an error in a change of 13% (15% among films), against a bar of 10% and 69% for predicting no change", "least_change_taken_as_resolved": "17%"}}}, "atoms_in_the_cell": {"Ga": 7, "Ge": 3, "In": 21, "O": 60, "Sn": 6}, "density_g_per_cm3": 6.297, "youngs_modulus_gpa": 96.73, "mean_coordination": 5.27, "mean_bond_length_angstrom": 2.071, "formation_energy_ev_per_atom": -1.816, "static_dielectric_constant": 15.958, "refractive_index": 2.087, "bulk_modulus_gpa": 87.936, "shear_modulus_gpa": 36.733, "electronic_dielectric_constant": 4.142, "hse06_gap_between_levels_at_gamma_ev": 2.42, "failures": [], "structure_from_the_learned_potential": {"cubic_cell_side_angstrom": 10.836, "positions_angstrom": {"Ga": [[5.447, 2.832, 9.898], [10.71, 4.541, 2.804], [3.914, 6.796, 6.043], [2.089, 9.698, 0.98], [4.486, 8.299, 2.89], [2.268, 1.848, 6.98], [4.174, 9.846, 7.077]], "Ge": [[9.78, 9.52, 4.213], [0.958, 6.303, 7.101], [7.115, 7.906, 10.338]], "In": [[2.233, 6.012, 1.059], [7.802, 2.844, 8.169], [4.09, 8.052, 9.432], [1.593, 7.335, 3.937], [5.001, 1.073, 4.585], [1.498, 2.119, 10.261], [9.764, 0.6, 6.458], [6.748, 8.784, 5.376], [10.299, 8.112, 1.146], [6.598, 10.769, 9.579], [9.06, 6.391, 4.827], [8.281, 2.531, 0.992], [0.016, 1.069, 2.441], [6.89, 6.374, 7.756], [1.453, 9.605, 8.288], [10.344, 5.002, 9.921], [10.274, 3.707, 6.569], [5.135, 3.835, 6.503], [7.954, 2.886, 4.208], [7.249, 10.102, 2.06], [8.156, 5.701, 1.95]], "O": [[8.409, 10.122, 5.17], [7.139, 6.216, 3.776], [2.716, 2.64, 8.572], [2.993, 6.443, 10.046], [10.377, 9.702, 7.265], [4.45, 5.238, 4.915], [9.562, 4.249, 4.366], [0.266, 6.452, 0.271], [8.652, 2.309, 6.175], [3.777, 9.715, 1.858], [3.301, 2.75, 5.662], [4.998, 9.834, 8.705], [0.568, 7.598, 8.166], [0.634, 0.61, 9.07], [1.646, 7.988, 1.942], [8.758, 6.423, 8.955], [2.381, 0.92, 0.869], [4.313, 4.048, 10.451], [8.264, 7.59, 6.433], [6.157, 8.89, 3.39], [5.593, 7.484, 6.495], [3.304, 1.314, 3.411], [4.129, 3.718, 2.485], [2.05, 6.333, 5.769], [0.28, 10.175, 1.233], [9.999, 9.049, 9.985], [8.061, 0.349, 0.387], [6.989, 3.986, 2.375], [3.209, 8.268, 7.421], [9.044, 9.132, 2.656], [7.123, 4.532, 6.962], [5.397, 10.386, 5.848], [2.648, 0.054, 7.012], [1.22, 4.906, 8.093], [6.245, 9.185, 0.359], [8.21, 7.317, 0.718], [1.527, 4.162, 10.646], [4.126, 5.361, 7.564], [5.906, 6.853, 9.615], [9.578, 4.271, 1.234], [5.938, 0.81, 2.676], [5.701, 2.378, 8.087], [10.355, 1.816, 0.407], [8.776, 1.594, 2.807], [5.25, 1.187, 10.751], [6.02, 2.813, 4.873], [0.563, 2.02, 6.356], [0.852, 2.88, 3.071], [2.462, 9.231, 10.09], [8.434, 0.744, 8.607], [10.28, 5.749, 6.404], [9.744, 3.523, 8.614], [7.252, 3.238, 10.215], [0.002, 0.06, 4.307], [7.591, 8.854, 8.89], [9.969, 6.375, 2.871], [1.68, 5.268, 3.057], [10.619, 8.084, 4.782], [3.519, 8.018, 4.457], [4.472, 6.6, 2.099]], "Sn": [[4.229, 0.886, 1.611], [9.406, 8.175, 8.173], [2.7, 3.295, 3.75], [5.403, 5.127, 3.171], [9.809, 0.198, 10.12], [2.998, 4.649, 9.118]]}}, "structure_relaxed_by_dft": {"cubic_cell_side_angstrom": 10.809, "positions_angstrom": {"Ga": [[5.424, 2.801, 9.871], [10.725, 4.533, 2.817], [3.854, 6.776, 6.015], [2.051, 9.676, 0.981], [4.433, 8.279, 2.896], [2.253, 1.818, 6.965], [4.163, 9.779, 7.018]], "Ge": [[9.794, 9.564, 4.222], [0.943, 6.283, 7.136], [7.247, 7.774, 10.137]], "In": [[2.286, 6.023, 1.074], [7.782, 2.9, 8.165], [4.125, 8.09, 9.494], [1.531, 7.34, 3.939], [5.15, 0.974, 4.492], [1.529, 2.063, 10.215], [9.65, 0.615, 6.653], [6.78, 8.784, 5.35], [10.246, 8.071, 1.154], [6.583, 10.714, 9.511], [9.05, 6.38, 4.82], [8.229, 2.485, 1.03], [0.069, 1.097, 2.408], [6.709, 6.353, 7.66], [1.473, 9.535, 8.235], [10.409, 4.858, 10.044], [10.28, 3.714, 6.551], [5.102, 3.778, 6.463], [7.967, 2.902, 4.236], [7.203, 9.901, 1.928], [8.148, 5.685, 1.938]], "O": [[8.437, 10.166, 5.212], [7.121, 6.196, 3.768], [2.762, 2.608, 8.565], [2.987, 6.446, 10.012], [10.393, 9.636, 7.195], [4.419, 5.214, 4.876], [9.592, 4.258, 4.397], [0.291, 6.428, 0.276], [8.62, 2.345, 6.2], [3.782, 9.689, 1.823], [3.207, 2.847, 5.696], [4.911, 9.876, 8.676], [0.5, 7.539, 8.234], [0.641, 0.546, 9.056], [1.617, 8.008, 1.946], [8.463, 6.585, 9.074], [2.329, 0.921, 0.952], [4.36, 4.086, 10.428], [8.205, 7.543, 6.392], [6.108, 8.88, 3.392], [5.516, 7.539, 6.417], [3.397, 1.331, 3.44], [4.114, 3.728, 2.43], [1.989, 6.304, 5.759], [0.207, 10.159, 1.136], [9.825, 8.98, 9.963], [8.026, 0.343, 0.386], [6.984, 3.965, 2.371], [3.165, 8.214, 7.429], [9.019, 9.117, 2.69], [7.091, 4.531, 6.889], [5.46, 10.365, 5.868], [2.637, 0.025, 6.934], [1.271, 4.847, 8.056], [6.263, 9.071, 0.203], [8.14, 7.369, 0.815], [1.578, 4.109, 10.651], [4.168, 5.358, 7.53], [5.853, 6.836, 9.543], [9.573, 4.241, 1.257], [6.006, 0.761, 2.573], [5.706, 2.365, 8.057], [10.339, 1.852, 0.382], [8.835, 1.655, 2.841], [5.186, 1.154, 10.692], [6.001, 2.791, 4.822], [0.511, 1.975, 6.427], [0.905, 2.887, 3.094], [2.439, 9.216, 10.071], [8.481, 0.781, 8.594], [10.193, 5.768, 6.492], [9.7, 3.619, 8.6], [7.232, 3.203, 10.212], [0.163, 0.018, 4.191], [7.514, 8.915, 8.698], [9.963, 6.362, 2.869], [1.704, 5.295, 3.058], [10.561, 8.073, 4.804], [3.454, 8.021, 4.456], [4.425, 6.586, 2.082]], "Sn": [[4.227, 0.886, 1.607], [9.336, 8.173, 8.089], [2.746, 3.311, 3.767], [5.397, 5.115, 3.141], [9.81, 0.16, 10.163], [3.032, 4.648, 9.096]]}}, "run_times": ["r²SCAN response to a field in our DFT code, 4 runs (97 to 102 atoms): 28 to 37 s each on one H100."]}